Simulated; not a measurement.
{"formula": "NbPd5Cu2", "space_group": "I4/mmm", "property": "electric field gradients and quadrupole couplings", "method": {"name": "r²SCAN", "program": "our DFT code", "known_error": "In our tests on 74 crystals, 83 quadrupole couplings of various elements lay typically 10% from the measured ones, and within 25% four times in five, though small ones can be far off."}, "notes": ["The gradients are for atoms at rest. Vzz is the tensor's principal value of largest size. A coupling is the size of eQVzz/h, for the isotope's tabulated quadrupole moment Q (Stone, IAEA, INDC(NDS)-0833, 2021). A site's number counts its element's sites in the structure's order."], "caution": "Some of these results are doubtful; see the notes after them.", "values": {"sites": {"Nb": {"Vzz_1e21_V_per_m2": -2.96, "asymmetry": 0.0, "isotope": "93Nb", "quadrupole_coupling_size_MHz": 22.9, "highest_NQR_line_MHz": 3.82}, "Pd1": {"Vzz_1e21_V_per_m2": -11.0, "asymmetry": 0.0, "isotope": "105Pd", "quadrupole_coupling_size_MHz": 175, "highest_NQR_line_MHz": 52.5}, "Pd2": {"Vzz_1e21_V_per_m2": -6.15, "asymmetry": 0.28, "isotope": "105Pd", "quadrupole_coupling_size_MHz": 98.2, "highest_NQR_line_MHz": 29.0}, "Cu": {"Vzz_1e21_V_per_m2": -0.54, "asymmetry": 0.0, "Vzz_axis": "along c", "isotope": "63Cu", "quadrupole_coupling_size_MHz": 2.88, "highest_NQR_line_MHz": 1.44}}}, "structure": {"cell": {"a": 3.967, "c": 14.507}, "sites": [["Nb", "2a", 0, 0, 0], ["Pd", "2b", 0, 0, 0.5], ["Pd", "8g", 0, 0.5, 0.1309], ["Cu", "4e", 0, 0, 0.2523]], "relaxed_in": "r²SCAN", "starting_structure": "a guess, made by putting other elements into another crystal's structure, and relaxing or resizing it with learned potentials"}, "ground_state": {"method": "r²SCAN", "program": "our DFT code", "energy_above_hull_meV_per_atom": 0, "magnetic_order": "none"}, "notes_on_the_results": {"notes": ["By Löwdin's projections, Cu's d orbitals hold 9.79 electrons, and dxy + dx²−y² − (dxz + dyz)/2 − dz² is +0.01, with z along the axis of Vzz. These counts move charge from anions to cations, so they compare only between sites with like neighbours, and to about 0.03 electron. A positive imbalance makes Vzz more positive, but uneven p orbitals, which aren't counted, often outweigh it.", "The gradient at Pd1 and Pd2 is what is left of large parts that cancel. In our repeats of gradients over 0.3 × 10²¹ V/m² that passed our other checks, our DFT code's and VASP's sizes differed by over a quarter at 3 of 36 sites of Pd and 12 of 55 of Pt.", "At Nb, Pd1 and Pd2, a coarser mesh of k-points may change the gradient by up to a quarter, or by 0.04 × 10²¹ V/m² where it is small."]}, "run_times": {"this_property": ["Our DFT code, r²SCAN single point with electric field gradients (8 atoms, 3,456 k-points): 22 s on 16 vCPUs (AMD EPYC).", "Our DFT code, r²SCAN single point with electric field gradients (8 atoms, 1,728 k-points): 31 s on 4 vCPUs (AMD EPYC).", "Our DFT code, r²SCAN single point (8 atoms, 800 k-points): 30 s on 4 vCPUs (AMD EPYC).", "Together these used 9.9 vCPU-minutes."]}}